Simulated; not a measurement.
{"formula": "YAg", "space_group": "Pm-3m", "property": "relaxed structure and ground state", "method": {"name": "PBEsol", "program": "dft", "in_general": "The crystal is relaxed with density functional theory in a plane-wave PAW code, using PBEsol, a GGA functional, with spin. DFT starts from a learned potential's guess (PET-MAD or PET-OMat) where that lies near the starting structure, and from the starting structure too where the guess goes far. A few collinear magnetic orders are tried wherever a moment survives, and the relaxation keeps the starting symmetry unless such an order lowers it. All this is at 0 K, for perfectly ordered crystals, without zero-point energy, spin–orbit coupling, a Hubbard U or long-range dispersion forces."}, "structure": {"cell": {"a": 3.583}, "sites": [["Y", "1a", 0, 0, 0], ["Ag", "1b", 0.5, 0.5, 0.5]], "relaxed_in": "PBEsol", "starting_structure": "a measured one from the Crystallography Open Database", "before_relaxation": {"space_group": "Pm-3m", "cell": {"a": 3.61}, "sites": [["Y", "1a", 0, 0, 0], ["Ag", "1b", 0.5, 0.5, 0.5]]}}, "values": {"volume_Å3_per_atom": 23.0, "density_g_per_cm3": 7.1, "formation_energy_eV_per_atom": -0.35, "band_gap_eV": 0.0, "magnetic_order": "none"}, "measured": ["Measured at an unlisted temperature: a = 3.610 Å (IMD special report series 10, 303, 1964; COD 1509564). The relaxed volume is 2.2% smaller."], "notes_on_the_results": {"notes": ["Relaxed YAg: space group Pm-3m, 2 atoms in the primitive cell, 23.00 Å³ per atom, 7.10 g/cm³", "Neighbours: Y has 8 Ag at 3.10 Å and 6 Y at 3.58 Å. Ag has 8 Y at 3.10 Å and 6 Ag at 3.58 Å.", "Formation energy: −0.350 eV per atom, from hcp Y (space group P6_3/mmc) and fcc Ag (space group Fm-3m).", "Magnetism: no moments. No lower state came from starting with parallel or opposed spins.", "Band gap (PBEsol): none, so it is a metal. The density of states at the Fermi level, averaged over about 0.1 eV, is 0.58 per eV per atom."]}, "run_times": {"this_calculation": ["PBEsol single point, 10 runs: from 1 s (2 atoms, 256 k-points, spin-polarised) to 5 s (4 atoms, 864 k-points, spin-polarised, light settings) on 4 vCPUs, summing to 24 s.", "PBEsol relaxation, 2 runs (2 atoms): 4 s (2,048 k-points, 5 steps) and 6 s (4,394 k-points, 3 steps) on 4 vCPUs.", "PBEsol single point with band energies (2 atoms, 11×11×11 k-mesh, bands at 176 k-points): 3 s on 4 vCPUs (Intel Xeon).", "Together these used 2.5 vCPU-minutes."]}}